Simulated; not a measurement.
{"formula": "CeMn2Ge2", "space_group": "I4/mmm", "property": "orbital make-up of the electronic states", "method": {"name": "r²SCAN, with Löwdin's projections of the states", "program": "our DFT code", "known_error": "In our tests on 61 crystals, our DFT code and VASP agreed within 0.05 eV on a centre and 1 point on a share nine times in ten, but another choice of orbitals often changes a share by 10 to 60% of itself, and typically moves a centre by 0.1 eV, or by 0.3 for an early metal's d and 0.7 for a metal's p."}, "notes": ["Our DFT code projects the states on free atoms' orbitals, made orthogonal by Löwdin's method, and our own script averages over energy, so counts and shares are approximate.", "A shell's centre is the mean energy of the middle 80% of its filled states, over all its element's atoms, and its marks are the means around their 10% and 90% points. Its count includes its share of the bonds, so a formally empty shell has one too.", "Energies are from the Fermi level, and states are counted down to −12 eV, or −17 for Ce 5d, Ge 4s and Ge 4p. A shell may have gaps between its marks, so its centre is a mean and needn't be a level. Weight in a distant band can pull a mark far out, and the centre too.", "Densities of states are of both spins, and are converged to about 5%, except beside narrow peaks and in dips. Those at the Fermi level are averaged over about 0.1 eV, so beside a steep edge they take in its tail.", "The rest of the states lies in shells that aren't named, such as most elements' outer s, or in no orbital, as between the atoms. Most metals' empty p shells aren't projected on, so their neighbours' counts and shares take in part of that weight.", "The d shell of Ce is wide enough to take in part of the neighbours' states, so its weight in the filled states and at the Fermi level can be too high.", "These states are calculated without spin–orbit coupling, which would split Ce 4f.", "The remaining notes are on the crystal's structure and ground state.", "r²SCAN leaves the 4f electron of trivalent Ce at the Fermi level, which can make an insulator a metal. A partly filled 4f shell has several states in r²SCAN, and a calculation can end in one that is up to 0.1 eV per atom above the lowest.", "r²SCAN can give a metal moments that are too large, or that the real one lacks, and can choose the wrong order.", "r²SCAN's large moments on Mn made several metals' volumes over 5% too large in our tests."], "caution": "The crystal's structure or ground state is in some doubt; see the notes after the results.", "values": {"filled_shells": {"Ce 5d": {"electrons_per_atom": 2.3, "centre_eV": -2.64, "lower_mark_eV": -8.0, "upper_mark_eV": -0.4}, "Ce 4f": {"electrons_per_atom": 1.2, "centre_eV": -0.33, "lower_mark_eV": -1.8, "upper_mark_eV": -0.1}, "Mn 3d": {"electrons_per_atom": 5.6, "centre_eV": -3.09, "lower_mark_eV": -4.3, "upper_mark_eV": -1.0}, "Ge 4s": {"electrons_per_atom": 1.4, "centre_eV": -9.01, "lower_mark_eV": -10.2, "upper_mark_eV": -4.9}, "Ge 4p": {"electrons_per_atom": 3.2, "centre_eV": -2.92, "lower_mark_eV": -5.4, "upper_mark_eV": -1.0}}, "states_at_the_fermi_level_per_eV_per_atom": 0.43, "mean_states_per_eV_per_atom_in_ranges_from_the_fermi_level": {"−1.5 to 0 eV": 0.63, "−0.3 to 0 eV": 1.0, "0 to 0.3 eV": 0.54, "0 to 1.5 eV": 1.74}, "shares_at_the_fermi_level_percent": {"Ce 4f": 49, "Mn 3d": 21, "Ce 5d": 16, "Ge 4p": 9, "Ge 4s": 1, "the rest": 4}, "states_at_the_fermi_level_per_eV_per_atom_of_its_element": {"Ce 5d": 0.34, "Ce 4f": 1.05, "Mn 3d": 0.22, "Ge 4s": 0.011, "Ge 4p": 0.1}}, "structure": {"cell": {"a": 4.132, "c": 11.138}, "sites": [["Ce", "2a", 0, 0, 0], ["Mn", "4d", 0, 0.5, 0.25], ["Ge", "4e", 0, 0, 0.3821]], "relaxed_in": "r²SCAN", "starting_structure": "a calculated one from the Materials Project"}, "ground_state": {"method": "r²SCAN", "program": "our DFT code", "energy_above_hull_meV_per_atom": 0, "magnetic_order": "antiferromagnetic"}, "notes_on_the_results": {"notes": ["Within 1.5 eV of the Fermi level the density of states, per eV and atom and averaged over about 0.1 eV, is highest (3.19) at the upper end of that range. Within 1.5 eV of the Fermi level it is lowest (0.37) at +0.05 eV.", "The remaining notes are on the crystal's structure and ground state.", "In its magnetic order, a distortion strains the crystal by up to 0.5% and shifts atoms by up to 0.02 Å, which is averaged out in the structure that is given."]}, "run_times": {"this_property": ["Our DFT code, r²SCAN single point with density of states (10 atoms, 324 k-points, 1,536-point k-mesh for the density of states, spin-polarised): 51 s on 16 vCPUs (AMD EPYC)."]}}